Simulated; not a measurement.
{"property": "capture of carriers at a defect's level", "host": "wurtzite GaN", "formula": "GaN", "space_group": "P6_3mc", "defect": "Be on a site of Ga next to a vacancy of Ga", "symbol": "Be_Ga–v_Ga", "level": "(+2/+1)", "series": ["Capture at the levels of Be_Ga–v_Ga in wurtzite GaN", "Capture at the (+2/+1) level of Be_Ga in wurtzite GaN, alone and with a neighbouring defect", "Capture at the (+2/+1) level of v_Ga in wurtzite GaN, alone and with a neighbouring defect"], "method": "Every value is calculated by DFT, and not measured, in our plane-wave PAW DFT code. Each is under its method's name: the screened hybrid HSE06; DD-r²SCAN, which is r²SCAN with a share of 1/ε∞ = 0.184 of unscreened exact exchange; the middle-range hybrid HISS; or plain r²SCAN, whose gap is too narrow. The cell has 156 sites, on r²SCAN's lattice, with one mean-value k-point and smooth cutoffs centred on 480 eV (HSE06 and HISS) and 510 eV (DD-r²SCAN and r²SCAN). Each charge's start came from a search of many sites, shapes and spins in r²SCAN and HSE06, on an earlier build. HSE06 relaxed those starts. To find two states that a downhill path joins, one charge's structure is then given the other charge and relaxed. Each method relaxed both states at those spins, and followed each along the line through the minima, with closed shells kept unpolarised. Lower electronic states were searched for at both minima's structures, and not at the other points. The points take a looser SCF tolerance than the default, which moved a test's energy by under 0.2 meV. Where the carrier leaves its orbital on the defect, the difference of the two curves is extended as a straight line. Levels have Kumagai and Oba's correction (Phys. Rev. B 89, 195205), and count from that method's own band edges. The ions beyond the cell are added, as a second vibration that a point charge displaces, to the relaxation energies, Huang–Rhys factors, light, barriers and cross-sections. Cross-sections follow Alkauskas, Yan and Van de Walle (Phys. Rev. B 90, 075202), on each method's anharmonic curves. All take HSE06's electron–phonon coupling with the bands within 26 meV of the edge, uncorrected for the cell's charge, and a point charge's Sommerfeld factor at HSE06's harmonic mean mass. That analysis is by our own code. There is no spin–orbit coupling, dispersion term, vibrational entropy or narrowing of the gap by vibrations.", "lab_check": {"result": "This kind missed most of the marks that were set before it was compared with measurements. Only its levels passed. The figures are HSE06's, mostly for Si, Ge and GaN, and no gate oxide or silicon nitride was checked.", "levels": "Passed in HSE06 and DD-r²SCAN, and missed in the other two. 55 of 57 were found, and missed by 0.13 eV on average (10% of the gap), and by up to 0.67. DD-r²SCAN's missed by 0.13, HISS's by 0.18 and r²SCAN's by 0.28. Differences within a host missed by 0.14 eV, which is 90% of their mean size, though those over 0.2 eV had the right sign in 93% of pairs. The only three in oxides (Ga₂O₃ and ZnO) were all about 0.4 eV too shallow (34 to 71% of their depth). HSE06's gaps of GaN and AlN are 8% too narrow, and the other hybrids' 5 to 16% too wide. Oxides' gaps may be further off.", "relaxation_energies": "Missed. 20 were too large by 0.17 eV on average (53% of the measured mean), as an offset and not a factor, and the other hybrids' were larger still. In GaN about 0.07 eV of that comes from how the measured ones are defined. Changes within a host were good to 28%, and those over 0.1 eV had the right sign in 96% of pairs. Ten phonon energies were 37% too low, largely as they leave out the ions beyond the cell.", "light": "Missed. All 16 energies were too low, by 0.45 eV on average (17%; DD-r²SCAN's missed by 12% and HISS's by 11%) and by up to 1.3 in ZnO, though changes over 0.2 eV within a host all had the right sign. Ten widths in GaN were within 11% on average, but their order was unreliable.", "cross_sections": "Missed badly. 30 of 44 got a value. The 16 that release under three times their relaxation energy were off by a median factor of 10, and by up to 10⁵. The other 14 were off by a median factor of about 6,000, and by up to 10¹⁰ or more, nearly all too low, as were all 7 at attractive centres.", "barriers": "Missed. The cross-sections' own had a value for only 11, which missed by 0.02 eV on average, or as much as their size. Of the 16 classical barriers on the curves, 8 were under 0.1 eV, and the rest were 0.12 to 2.3 eV. So a high barrier or a small cross-section here doesn't show that the real capture is slow."}, "known_error": "A random sample, of 69 levels of 25 defects, was repeated in HSE06 in a cell about twice as large, at one k-point. In gaps over 2 eV the levels moved by 0.3% of the gap on average, the relaxation energies by 1.5% of their mean and the barriers by 5% of theirs. In narrower gaps those were 1.3%, 7% and 27%, the last mostly in a few cases. Cross-sections typically moved under twofold, but at worst by over 10⁵ (in Ge). By the later, fuller set of those repeats, about one in nine distances between the minima, and one in seven Huang–Rhys factors, moved by 10% or more. Searching 26 crossings in all coordinates changed their barriers by about 20% of their mean, and lowered 5 by over 0.1 eV. In a small cell, VASP's HSE06 repeated 172 sums of the two relaxation energies to 0.3% of their mean in the wider gaps, and to 0.5% in the narrower. In one more it ended in another electronic state, and was 55% higher. A barrier that rests on an extended curve is rough. Searching 61 defects again, with three times the random moves, found a lower state at 7 of their 183 stable charges (4%).", "definitions": "Q is the mass-weighted distance along the straight line from the higher charge's minimum (x = 0) to the lower's (x = 1). A charge's relaxation energy is its energy at the other's structure above its own minimum. Its phonon energy is from the cell's curvature along Q about that minimum, and its Huang–Rhys factor counts the phonons in its relaxation. A barrier on the curves is the least classical energy at which the two states meet, with the carrier at its band's edge. Tunnelling or a crossing off the line can make a real activation energy far lower, and a repulsive centre's field adds to it. Marcus's is (released − λ)²/4λ, for the mean relaxation energy λ, where the two are within twofold. A capture is inverted if it releases more than the final charge's relaxation energy. Light's energies are vertical ones, between the level and that band's edge. They're given where they lie in the gap and both charges keep the carrier on the defect, and don't show that it glows. A width is at half height, for a Gaussian. It takes one vibration along the line for all those in the cell, and so is narrower than they would give wherever soft and stiff ones both take part. A cross-section is for direct capture by many phonons alone, into one final structure, and is the coefficient over √(3kT/m), with the density-of-states mass. It leaves out capture through excited or hydrogen-like states, other vibrations, Auger capture and light, so a real one can be far larger. The carrier is taken to be in its band, though many oxides trap holes by themselves. A host's atom between the sites, with an empty site beside it, has sometimes just swung aside by about 1 Å, with its bonds whole. A small v is a vacancy.", "notes_with_values_in_HSE06_unless_they_name_another_method": ["Some of these results are doubtful; see the notes after them."], "band_gap_eV": {"HSE06": 3.21, "DD-r²SCAN": 3.69, "HISS": 4.06, "r²SCAN": 2.36}, "level_above_valence_band_eV": {"HSE06": 0.57, "DD-r²SCAN": 0.88, "HISS": 1.05, "r²SCAN": 0.06}, "distance_between_the_minima_u½Å": {"HSE06": 1.99, "DD-r²SCAN": 1.98, "HISS": 1.95, "r²SCAN": 1.91}, "longest_move_of_an_atom_Å": {"HSE06": 0.2, "DD-r²SCAN": 0.19, "HISS": 0.16, "r²SCAN": 0.2}, "part_of_each_relaxation_energy_from_ions_beyond_the_cell_eV": 0.14, "states": [{"charge": 2, "net_spin_μB": 2, "structure_in_HSE06": "One N lies between the sites, with 1 N at 1.23 Å and 2 Ga at 2.10 to 2.11 Å. One N lies between the sites, with 1 N at 1.23 Å and 2 Ga at 2.11 Å. A 4-fold site of N is empty, 1.07 Å from the N, 2.26 Å from the N and 3.79 Å from the Be. A 4-fold site of N is empty, 2.25 Å from the N, 1.06 Å from the N and 4.97 Å from the Be.", "relaxation_is_a_rough_one_from_an_extended_curve_in": "r²SCAN", "relaxation_energy_eV": {"HSE06": 0.69, "DD-r²SCAN": 0.71, "HISS": 0.76, "r²SCAN": 0.58}, "phonon_energy_meV": {"HSE06": 34, "DD-r²SCAN": 35, "HISS": 37, "r²SCAN": 33}, "Huang_Rhys_factor": {"HSE06": 17.0, "DD-r²SCAN": 18.0, "HISS": 18.0, "r²SCAN": 15.0}}, {"charge": 1, "net_spin_μB": 1, "structure_in_HSE06": "One N lies between the sites, with 1 N at 1.23 Å and 2 Ga at 2.09 to 2.10 Å. One N lies between the sites, with 1 N at 1.23 Å and 2 Ga at 2.09 to 2.10 Å. One Be lies on a 4-fold site of Ga, with 4 N at 1.76 to 1.83 Å. A 4-fold site of N is empty, 1.09 Å from the N, 2.26 Å from the N and 3.79 Å from the Be. A 4-fold site of Ga is empty, 1.70 Å from the N, 1.70 Å from the N and 3.25 Å from the Be. A 4-fold site of N is empty, 2.25 Å from the N, 1.08 Å from the N and 4.97 Å from the Be.", "relaxation_energy_eV": {"HSE06": 0.7, "DD-r²SCAN": 0.72, "HISS": 0.77, "r²SCAN": 0.59}, "phonon_energy_meV": {"HSE06": 35, "DD-r²SCAN": 36, "HISS": 38, "r²SCAN": 33}, "Huang_Rhys_factor": {"HSE06": 18.0, "DD-r²SCAN": 18.0, "HISS": 18.0, "r²SCAN": 15.0}}], "electron_capture": {"reaction": "Be_Ga–v_Ga(+2) + e⁻ → Be_Ga–v_Ga(+1)", "centre": "attractive", "energy_released_eV": {"HSE06": 2.64, "DD-r²SCAN": 2.81, "HISS": 3.01, "r²SCAN": 2.3}, "barrier_rests_on_an_extended_curve_in": "HSE06, DD-r²SCAN, HISS and r²SCAN", "barrier_on_the_curves_eV": {"r²SCAN": "1.3 to 2.0, by where the extension begins"}, "Marcus's_barrier_eV": {"HSE06": 1.36, "DD-r²SCAN": 1.54, "HISS": 1.65, "r²SCAN": 1.25}, "emitted_light_eV": {"HSE06": 1.94, "DD-r²SCAN": 2.09, "HISS": 2.24, "r²SCAN": 1.71}, "its_width_at_0_K_eV": {"HSE06": 0.42, "DD-r²SCAN": 0.43, "HISS": 0.45, "r²SCAN": 0.38}, "absorbed_light_that_frees_the_carrier_eV": {"DD-r²SCAN": 3.52, "HISS": 3.77}, "doubts_on_the_cross_section": "In HSE06 the capture releases over three times its relaxation energy, where one vibration gives far too little, and other routes usually take over. An attractive centre often captures much faster through its hydrogen-like states.", "direct_multiphonon_cross_section_at_300_K_cm²": {"HSE06": "under 1e-24", "DD-r²SCAN": "under 1e-24", "HISS": "under 1e-24"}, "in_HSE06": {"coupling_eV_per_u½Å": 0.012, "coupling_taken_at": "Be_Ga–v_Ga(+1)", "Sommerfeld_factor_at_300_K": 15.0}}, "hole_capture": {"reaction": "Be_Ga–v_Ga(+1) + h⁺ → Be_Ga–v_Ga(+2)", "centre": "repulsive", "energy_released_eV": {"HSE06": 0.57, "DD-r²SCAN": 0.88, "HISS": 1.05, "r²SCAN": 0.06}, "barrier_rests_on_an_extended_curve_in": "DD-r²SCAN and r²SCAN", "barrier_on_the_curves_eV": {"HSE06": 0.0, "DD-r²SCAN": 0.01, "HISS": 0.03}, "Marcus's_barrier_eV": {"HSE06": 0.01, "DD-r²SCAN": 0.01, "HISS": 0.03, "r²SCAN": 0.12}, "emitted_light_eV": {"DD-r²SCAN": 0.17, "HISS": 0.29}, "absorbed_light_that_frees_the_carrier_eV": {"HSE06": 1.28, "DD-r²SCAN": 1.6, "HISS": 1.82, "r²SCAN": 0.65}, "direct_multiphonon_cross_section_at_300_K_cm²": {"HSE06": 1.1e-17, "DD-r²SCAN": 1.1e-17, "HISS": 6.8e-18, "r²SCAN": 8.1e-20}, "its_range_among_the_hybrids_in_decades": 0.2, "in_HSE06": {"coupling_eV_per_u½Å": 0.014, "coupling_taken_at": "Be_Ga–v_Ga(+2)", "Sommerfeld_factor_at_300_K": 0.0056, "coefficient_at_300_K_cm³_per_s": 1.1e-10, "cross_section_cm²": {"150 K": 2.7e-18, "450 K": 1.9e-17}, "its_activation_energy_near_300_K_eV": 0.04}}, "agreement_between_methods": {"the_level_lies": {"in the gap's lower half": "HSE06, DD-r²SCAN, HISS and r²SCAN"}, "the_lower_barrier_on_the_curves_is": {"the hole's": "HSE06, DD-r²SCAN and HISS"}, "the_electron's_capture_is": {"inverted": "HSE06, DD-r²SCAN, HISS and r²SCAN"}, "the_hole's_capture_is": {"not inverted": "HSE06 and r²SCAN", "inverted": "DD-r²SCAN and HISS"}, "range_of_λ_among_the_hybrids_as_percent_of_its_mean": 10}, "atoms_in_HSE06": {"orbital_that_takes_the_carrier": "By Löwdin's projections at x = 0.5 and one k-point, which can make like atoms differ, it has 71% on N7 (mostly p), and 18% on the half of the atoms that is furthest from the defect.", "bonds_and_near_distances_that_change_most_Å_from_+2_to_+1": ["N7–N2 3.406 → 3.254", "N1–N7 3.405 → 3.254", "N3–N7 3.610 → 3.460", "N7–Ga7 1.948 → 1.877", "N7–Ga9 1.929 → 1.861", "Ga8–N7 1.930 → 1.864", "Ga7–N9 1.980 → 2.024", "Ga8–N10 1.943 → 1.981", "Ga9–N8 1.944 → 1.981"], "shortest_distances_between_a_vacancy's_neighbours_Å": ["N–N 1.23 → 1.23 (3.18 in the perfect crystal)", "N–N 3.41 → 3.25 (3.18 in the perfect crystal)", "N–N 3.41 → 3.25 (3.18 in the perfect crystal)", "N–N 3.48 → 3.50 (3.18 in the perfect crystal)", "N–N 3.61 → 3.46 (3.18 in the perfect crystal)", "N–N 3.53 → 3.56 (3.18 in the perfect crystal)"], "columns": "atom | place at x = 0, in Å from the defect's middle | move to x = 1, in Å | moments at x = 0 and 1, in μB | Bader charges likewise", "nearest_atoms": ["N1 | 1.04 0.21 -0.39 | 0.01 0.01 -0.02 | 0.01 0.00 | -0.59 -0.58", "N2 | 0.43 1.28 -0.39 | 0.02 0.01 -0.02 | 0.01 0.00 | -0.60 -0.59", "Be1 | -1.98 -2.71 0.54 | 0.00 0.01 0.01 | 0.02 0.02 | 1.72 1.72", "N3 | -2.17 -1.11 -0.18 | 0.00 -0.01 0.00 | 0.77 0.77 | -1.32 -1.32", "N5 | -1.96 -2.67 2.35 | 0.00 0.01 0.00 | 0.00 0.00 | -1.79 -1.80", "Ga1 | 1.16 -0.77 -2.25 | 0.00 0.00 0.00 | 0.00 0.00 | 1.66 1.66", "Ga2 | 2.93 0.26 0.56 | -0.01 0.00 0.01 | 0.00 0.00 | 1.65 1.65", "Ga3 | 1.42 2.88 0.56 | -0.01 -0.01 0.01 | 0.00 0.00 | 1.65 1.65", "Ga4 | -0.35 1.85 -2.27 | 0.00 0.00 0.00 | 0.00 0.00 | 1.66 1.66", "N7 | -0.36 0.10 2.71 | 0.00 0.00 -0.20 | 0.76 0.02 | -1.21 -1.65", "Ga5 | 1.15 -3.01 0.62 | -0.01 0.01 0.02 | 0.00 0.00 | 1.59 1.59", "Ga6 | -2.27 3.03 0.64 | 0.01 -0.01 0.02 | 0.00 0.00 | 1.60 1.60", "Ga7 | -2.00 -0.90 3.06 | 0.10 0.06 -0.04 | 0.03 0.00 | 1.70 1.69", "N8 | -1.96 2.87 2.47 | 0.00 0.00 0.01 | 0.00 0.00 | -1.66 -1.66", "Ga8 | 1.27 -0.83 3.11 | -0.10 0.06 -0.04 | 0.03 0.00 | 1.71 1.69", "Ga9 | -0.35 1.99 3.12 | 0.00 -0.11 -0.03 | 0.03 0.00 | 1.71 1.69"]}, "curves_in_HSE06": {"columns": "x | Q in u½Å | the cell's energy in eV above its own minimum, of Be_Ga–v_Ga(+2) | of Be_Ga–v_Ga(+1). Brackets mark a point that the curve leaves out, as one charge's electrons are changing their state there or before it, and a dash one that wasn't obtained.", "points": ["-2.18 | -4.34 | 2.590 | –", "-1.59 | -3.16 | 1.394 | –", "-1.04 | -2.06 | 0.598 | (1.890)", "-0.50 | -1.00 | 0.141 | 1.212", "0.00 | 0.00 | 0.000 | 0.558", "0.25 | 0.50 | 0.035 | 0.317", "0.50 | 1.00 | 0.138 | 0.142", "0.75 | 1.50 | 0.309 | 0.036", "1.00 | 1.99 | 0.542 | 0.000", "1.50 | 2.98 | (1.088) | 0.141", "2.02 | 4.03 | – | 0.600", "2.56 | 5.11 | – | 1.397", "3.13 | 6.25 | – | 2.596"]}, "host_crystal": {"primitive_cell_Å": ["3.1839 0.0000 0.0000", "-1.5920 2.7574 0.0000", "0.0000 0.0000 5.1846"], "supercell_matrix": [[3, -1, 1], [-2, -3, 2], [1, -2, -2]], "nearest_image_Å": 12.6, "means_over_directions_in_r²SCAN": {"optical_permittivity": 5.43, "static_permittivity": 9.95, "mean_longitudinal_optical_phonon_meV": 91}, "masses_of_one_band_and_valley_in_HSE06": {"electron": {"density_of_states": 0.2, "harmonic_mean": 0.2}, "hole": {"density_of_states": 1.4, "harmonic_mean": 0.51}}}, "notes_on_the_results": {"notes_with_values_in_HSE06_unless_they_name_another_method": ["The search for starts, in HSE06 or r²SCAN, met a state well under its own lowest Be_Ga–v_Ga(+2), at this charge or another, in which the host had rearranged further or another defect had formed. That state wasn't taken as a start.", "The search for starts, in HSE06 or r²SCAN, met a state well under its own lowest Be_Ga–v_Ga(+1), at this charge or another, in which the host had rearranged further or another defect had formed. That state wasn't taken as a start.", "In r²SCAN the range of the electron's barrier includes an extension from a point at which two orbitals seem to mix, which tends to be too high."]}, "run_times": ["HSE06 relaxation and search for lower electronic states in our DFT code, 3 runs (155 atoms): 22 to 42 s each on one H100.", "HSE06 in our DFT code: both charges' relaxations, the points of both curves, and the searches for lower electronic states (155 atoms): 177 s on one H100.", "HSE06 relaxation of the perfect supercell, and band edges in the primitive cell, in our DFT code (156 atoms): 19 s on one H200.", "HSE06 electron–phonon couplings with the band edges in our DFT code (155 atoms): 164 s on one H100.", "DD-r²SCAN in our DFT code: both charges' relaxations, the points of both curves, and the searches for lower electronic states (155 atoms): 223 s on one H100.", "DD-r²SCAN relaxation of the perfect supercell, and band edges in the primitive cell, in our DFT code (156 atoms): 17 s on one H200.", "HISS in our DFT code: both charges' relaxations, the points of both curves, and the searches for lower electronic states (155 atoms): 249 s on one H100.", "HISS relaxation of the perfect supercell, and band edges in the primitive cell, in our DFT code (156 atoms): 28 s on one H200.", "r²SCAN in our DFT code: both charges' relaxations, the points of both curves, and the searches for lower electronic states (155 atoms): 1,104 s on 32 vCPUs (AMD EPYC 9755).", "r²SCAN relaxation of the perfect supercell, and band edges in the primitive cell, in our DFT code (156 atoms): 12 s on one H200."]}